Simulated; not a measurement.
{"formula": "YbAm2NbO6", "space_group": "P2_1/c", "property": "magnetic ground state among collinear orders", "method": {"name": "r²SCAN", "program": "dft", "known_error": "On compounds of Ce, Yb and the actinides in our tests, it told rightly whether a magnet has a net moment or is an antiferromagnet in 29 of 41, and gave moments to 30 of 43 that have no magnetic order."}, "notes": ["The moments are spins alone, and a site's is that within a sphere whose radius is about 0.4 of its atom's shortest bond.", "A label such as O1 counts that element's sites, in the structure's order.", "One compound that might be among its lowest competing phases, Yb₅Am₁₁O₂₄ (structure by analogy, space group P1, with 40 atoms in its primitive cell), went uncalculated, so the energy above the hull may be too low.", "Nearly all the compounds of Am from which the hull is built are copies of like elements' compounds, so a missing competing phase is likelier than usual.", "r²SCAN binds trivalent Yb too weakly, by about 0.6 eV for each Yb atom beyond its usual error, and divalent YbCl₂ by 0.4, in our tests against measurement. It also puts Yb's filled 4f levels too high, which narrows the gap of a compound of divalent Yb or closes it.", "A partly filled 5f shell has several states in r²SCAN, and a calculation can end in one that is up to 0.1 eV per atom above the lowest, with another gap and another ranking of the magnetic orders. In our tests against measurement, r²SCAN bound trivalent americium too weakly, by about 0.8 eV for each Am atom, and tetravalent by 0.4. So it can make americium divalent where it really isn't.", "The moments on americium are the spins alone, without the orbital moment. In trivalent americium, the usual kind, the orbital moment cancels the spin, so americium may really have no moment.", "r²SCAN puts the filled 5f levels of americium too high and the empty ones too low, so the real gap may be much wider than r²SCAN's, as it was by 1.5 to 2 eV in our tests of three dioxides."], "caution": "Some of these results are doubtful; see the notes after them.", "structure": {"cell": {"a": 5.722, "b": 5.901, "c": 9.962, "beta": 124.86}, "sites": [["Yb", "2a", 0, 0, 0], ["Am", "4e", 0.2655, 0.0536, 0.7482], ["Nb", "2d", 0.5, 0, 0.5], ["O", "4e", 0.1607, 0.0345, 0.266], ["O", "4e", 0.2723, 0.6915, 0.0531], ["O", "4e", 0.3731, 0.2205, 0.0597]], "relaxed_in": "r²SCAN", "starting_structure": "a guess, made by putting other elements into another crystal's structure, with its cell estimated from like compounds, by learned potentials and a fit to DFT's volumes"}, "values": {"magnetic_order": "antiferromagnetic", "kind_of_order_is_decided_in_this_method": true, "net_moment_μB_per_formula_unit": 0.0, "site_moments_μB": {"Yb": [0.52, -0.52], "Am": [5.92, -5.92], "O1": [0.03, -0.03]}, "list_of_orders": [{"order": "the ground state's order (spins opposed in all of the Am–Am pairs at 3.98 Å, all at 4.17 Å, half at 5.50 Å and all of the Am–Yb pairs at 3.33 Å)", "energy_meV_per_magnetic_atom": -4.2}, {"order": "Am opposed to Yb (spins opposed in none of the Am–Am pairs at 3.98 Å, none at 4.17 Å, none at 5.50 Å and all of the Am–Yb pairs at 3.33 Å)", "energy_meV_per_magnetic_atom": 0}, {"order": "spins opposed in none of the Am–Am pairs at 3.98 Å, all at 4.17 Å, half at 5.50 Å and all of the Am–Yb pairs at 3.33 Å", "energy_meV_per_magnetic_atom": 2.1}, {"order": "spins opposed in all of the Am–Am pairs at 3.98 Å, none at 4.17 Å, all at 5.50 Å and all of the Am–Yb pairs at 3.33 Å", "energy_meV_per_magnetic_atom": 3.7}]}, "ground_state": {"method": "r²SCAN", "program": "dft", "energy_above_hull_meV_per_atom": 0}, "notes_on_the_results": {"notes": ["By their coarse meshes of k-points, the list's energies can be several meV off.", "Am spins are opposed in all of the Am–Am pairs at 3.98 Å and in none at 4.11 Å. Yb spins are opposed in all of the Yb–Yb pairs at 5.72 Å and in half at 5.80 Å. The spins form alternating (100) layers, 1.2 to 2.2 Å apart. The pairs of Am spins that O bridges at over 140° are Am–O–Am at 5.50 Å (156 to 158°), half opposed.", "This is the lowest state found from 21 collinear starts. The list's distances and energies, per Yb or Am atom, are from rougher runs with fewer k-points, on the structure relaxed from parallel spins. With the full k-points, and relaxed only where that promised a gain, this state lies 4.2 meV per Yb or Am atom below the state that parallel spins led to. Relaxing this order promised next to no gain, so its structure is the one to which the parallel start relaxed. Some spins of a parallel start turned over by themselves, so there is no relaxed parallel state to compare with. The list leaves out further states, from +2.4 up.", "Its bands and formation energy have no values with spin–orbit coupling, since the further runs for that didn't find the crystal's magnetic state again.", "The sizes of their spin moments in μB with the coupling, and in brackets without it, are: Yb 0.37 (0.52), Am 5.71 (5.92), net 0.00 (0.52) per formula unit."]}}